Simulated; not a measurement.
{"formula": "Cu2NiF6", "space_group": "C2/m", "property": "refractive index and optical absorption", "method": {"name": "r²SCAN+U by independent particles, moved to HSE06's gap, without excitons, local fields, phonons or spin–orbit coupling", "program": "dft", "known_error": "We have no test on magnets, and in our tests on 54 other crystals with direct gaps over 1.2 eV, it missed the refractive index measured below the gap by 3% on average."}, "notes": ["The onsets share the error of HSE06's gap. In our tests on 44 magnetic insulators of 3d metals, HSE06 missed the measured gap, mostly an edge of absorption, by 0.7 eV on average, and was usually too wide.", "Coordinates of k are in the reciprocal axes of the conventional cell.", "The remaining notes are on the crystal's structure and ground state.", "r²SCAN+U can choose the wrong magnetic order, or give one to a crystal that really has none."], "caution": "Some of these results are doubtful; see the notes after them.", "structure": {"cell": {"a": 5.392, "b": 8.397, "c": 4.469, "beta": 94.75}, "sites": [["Cu", "4g", 0, 0.3273, 0], ["Ni", "2c", 0, 0, 0.5], ["F", "4i", 0.3393, 0, 0.7641], ["F", "8j", 0.147, 0.1663, 0.2514]], "relaxed_in": "r²SCAN+U (U = 2.4 eV on Ni)", "starting_structure": "a calculated one from the Alexandria database"}, "values": {"refractive_index_at_long_wavelengths": 1.57, "electronic_permittivity": 2.45, "refractive_index_at_589_nm": 1.58, "refractive_index_at_589_nm_by_polarisation": {"at 35° from a": 1.52, "at 40° from c": 1.6, "along b": 1.63}, "birefringence_at_long_wavelengths": 0.094, "birefringence_at_589_nm": 0.102, "abbe_number": 49, "onset_of_direct_absorption_at_1_per_μm_eV": 4.32, "onset_above_band_gap_eV": 0.38, "onset_of_direct_absorption_at_10_per_μm_eV": 6.55, "direct_absorption_at_589_nm_per_μm": 0, "efficiency_of_an_ideal_solar_cell_0.5_μm_thick_by_direct_absorption_percent": 0.0}, "ground_state": {"method": "r²SCAN+U", "program": "dft", "energy_above_hull_meV_per_atom": 46, "magnetic_order": "ferrimagnetic"}, "notes_on_the_results": {"notes": ["Every transition is moved up by 3.11 eV, which makes the least direct gap 4.22 eV, as in HSE06. The band gap in HSE06 is 3.95 eV, and without phonons nothing is absorbed between the two.", "The transition across r²SCAN+U's least direct gap, at a point near k = (0.36, 0, −0.21), is forbidden or nearly so: its Kane energy 2|p|²/m is under 0.01 eV. No transition at that point up to 3.0 eV higher has a mean Kane energy of 1 eV.", "Some polarisation reaches 1 per μm at 4.26 eV, and at 4.39 eV all of them do, a spread of 0.14 eV. The first polarisation lies along b and the last at 41° from a, 90° apart.", "Up to 11 eV, the mean ε₂, smoothed, has peaks of 0.46 at 4.6 eV, 1.4 at 6.9 eV and 1.5 at 8.9 eV.", "The shift exceeds the gap that it corrects, so the strength of the absorption near the edge is uncertain. Where that absorption is strong, the index is uncertain too, even at long wavelengths. In a magnet one shift for all transitions is crude, and those within an ion's own shell, which colour many such crystals, are missing.", "The remaining notes are on the crystal's structure and ground state.", "The crystal's relaxation began in space group P-31m with 9 atoms in the primitive cell, and didn't keep that symmetry.", "The crystal has moments on Cu, which has no U, and in our tests on such compounds the gap in r²SCAN+U was typically a third of HSE06's."]}, "run_times": {"this_property": ["HSE06 single point with band energies (9 atoms, 80 k-points, bands at 7 k-points, spin-polarised): 32 s on 16 vCPUs (AMD EPYC).", "r²SCAN+U single point with independent-particle optics, 2 runs (9 atoms, 360 k-points, spin-polarised): 27 s (1 k-point for the optics, 17 empty bands) and 2.5 min (30 empty bands) on 16 vCPUs (AMD EPYC).", "Together these used 57 vCPU-minutes."]}}